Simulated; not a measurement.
{"material": "HfO2 with Al on 12.5% of the cation sites, Ti on 6.25% of the cation sites and compensating vacancies on 3.12% of the O sites, stress-free", "series": ["Fluorite oxides with 4 Al on cation sites, 2 Ti on cation sites and 2 anion vacancies, in a cell of 32 formula units, stress-free: the host changes", "HfO2 with 4 Al on cation sites, 2 X on cation sites and 2 anion vacancies, in a cell of 32 formula units, stress-free: the element X changes", "HfO2 with 2n Al on cation sites, n Ti on cation sites and n anion vacancies, in a cell of 32 formula units, stress-free: the number n changes", "HfO2 with 4 X on cation sites, 2 Ti on cation sites and 2 anion vacancies, in a cell of 32 formula units, stress-free: the element X changes"], "method": "Plane-wave PAW DFT in our DFT code, with static nuclei, in a neutral periodic cell of 32 formula units, Hf26Al4Ti2O62. Structures were searched with the learned potential PET-MAD, which also proposed the steps, and relaxed on r²SCAN+rVV10's forces at the k-point (¼, ¼, ¼). Values in r²SCAN, PBEsol and LDA are each relaxed again in that functional, on its own lattice, and HSE06's are single points on the r²SCAN+rVV10 structures. Energies, gaps and charges are taken on four k-points that include Γ, after a search for lower electronic states, which also tries spin in the main method, and in the others if the gap is narrow. A gap is between the last filled and the first empty level there, a defect's included. The smooth cutoff is centred at 570 eV, or 510 eV in HSE06. The cell's edges are free and its angles held. The polar phase's long axis is a, its polar and spacer layers alternate along b, and its polar axis is c. Space groups are those of the pure oxides. The starting state was tested for a plateau by relaxing its atoms further, towards 0.001 eV/Å, and then its cell if they moved, and any fall of over 0.5 meV per formula unit was kept. The reversed states and any minimum on a route weren't tested so. The cations are in one fixed quasi-random arrangement. Coordinations are Hoppe's effective ones, with their weighted bond lengths. The dopants' and vacancies' sites aren't searched again in the reversed state, so it can differ in energy. Uniform reversal is a climbing elastic band on which the rows of anions along c are held in step, as is the ions' net shift along a and b. The atoms are otherwise free. A barrier is its top over the starting state. That top wasn't tested for a second unstable direction, so a lower way may lie beside it. The polarisation is half the charge that a reversal moves along c, by Berry phases. Those phases, and the images' and the reversed state's energies, are at (¼, ¼, ¼). The steepest slope is the field along c at which the band's own path would run downhill throughout. Nothing is relaxed in a field, so it only estimates the intrinsic coercive field. Real films switch by nuclei and moving walls, at lower fields. The free path holds no atoms, and its barrier depends on the cell's size. It was searched with PET-MAD, on which its way between the saddles rests. The other methods have only the saddle that is highest in the main one.", "known_errors": ["The checks against measurements give mean differences, for r²SCAN+rVV10 unless another method is named. Our marks were set beforehand. A value's is in brackets, and changes between compositions or stresses have to be within 50% of their size, with 80% going the right way.", "The polarisation by the tetragonal route, against spontaneous ones inferred from Y-doped HfO2 films: 12% off on 3 values (mark 20%). This met our marks.", "That polarisation, against √3 times the remanent one of (111) HfO2 films with Ce, Y or Zr: 2.1 times as large on 5 values (mark 20%); the changes are 46% off; 2 of 2 go the right way. This missed our marks. A remanent value counts only the part of a film that is polar and switches.", "The steepest slope of a uniform reversal's energy against its polarisation, on the route where it's least, against the coercive fields along c of (111) HfO2 films with Ce, Y or Zr: 7.7 times as large on 5 values (mark 50%). This missed our marks. Films switch by nuclei and moving walls.", "Barriers have no measured values. Other dopants weren't checked, nor the effects of vacancies or strain.", "VASP's r²SCAN+rVV10 differs by 4% on 22 barriers (of 74 meV per formula unit on average).", "In undoped crystals, on 24 barriers (of 106 meV per formula unit on average), the differences from the RPA are 5% for r²SCAN+rVV10, 7% for r²SCAN, 5% for PBEsol, 9% for LDA and 12% for HSE06.", "The free path is searched twice, the second time harder, and the lower sound one is kept. ", "Our DFT code warns that the Berry phases' mesh is coarse, but 2×2×4 k-points changed 15 polarisations by 0.3% at most.", "Another quasi-random arrangement of the dopants changed 48 uniform barriers by 11% on average, and 37 meV per formula unit at most."], "doubts": ["Some of these results are doubtful; see the notes after them."], "starting_state": {"r²SCAN+rVV10": {"a_b_c_A": [5.214, 4.954, 5.022], "volume_per_cation_site_A3": 32.43, "by_element": {"Al": {"coordination": 5.0, "bond_A": 1.888, "bader_charge_e": 2.59}, "Hf": {"coordination": 6.3, "bond_A": 2.111, "bader_charge_e": 2.72}, "Ti": {"coordination": 4.9, "bond_A": 1.942, "bader_charge_e": 2.34}, "O": {"coordination": 3.1, "bond_A": 2.064, "bader_charge_e": -1.39}}, "mean_anion_shifts_from_fluorite_A": {"tetragonal_along_a": 0.361, "polar_along_c": 0.205, "antipolar_along_c": 0.253}}, "gap_eV": {"r²SCAN+rVV10": 3.22, "HSE06": 4.49}}, "uniform_reversal": {"by the tetragonal structure": {"motion": "The threefold oxygens go back through their fluorite sites, and the same layers end polar.", "barrier_meV_per_formula_unit": {"r²SCAN+rVV10": 22.4, "PBEsol": 22.2, "LDA": 13.3, "HSE06": 27.1}, "polarisation_uC_per_cm2": {"r²SCAN+rVV10": 32.2, "PBEsol": 33.3, "LDA": 36.4}, "steepest_slope_as_a_field_there_and_back_MV_per_cm": {"r²SCAN+rVV10": [20.0, 13.7], "PBEsol": [20.8, 12.7], "LDA": [20.6, 11.0]}, "reversed_state's_energy_meV_per_formula_unit": {"r²SCAN+rVV10": 5.0, "PBEsol": 3.9, "LDA": -0.9}, "r²SCAN+rVV10": {"tetragonal_minimum": "a distorted one, in which only 36% of the Hf and Zr that could have eight bonds keep them", "note": "A structure on the way lies below both polar states, so they're only metastable against it.", "anions'_mean_travel_against_the_cations_A": 0.35, "effective_charge_of_an_anion_over_that_travel_e": -1.92, "images": {"charge_switched_uC_per_cm2": [0.0, 6.8, 15.4, 21.0, 28.4, 35.9, 41.4, 43.5, 47.7, 51.6, 54.6, 59.3, 64.3], "energy_meV_per_formula_unit": [0.0, 7.3, 14.0, 11.5, 0.0, -15.4, -22.2, -15.3, 0.0, 12.4, 22.7, 12.0, 5.0], "largest_force_left_eV_per_A": 0.04}}, "top": {"r²SCAN+rVV10": {"a_b_c_A": [5.14, 4.991, 4.999], "volume_per_cation_site_A3": 32.06, "by_element": {"Al": {"coordination": 4.7, "bond_A": 1.874, "bader_charge_e": 2.59}, "Hf": {"coordination": 6.5, "bond_A": 2.121, "bader_charge_e": 2.73}, "Ti": {"coordination": 4.6, "bond_A": 1.918, "bader_charge_e": 2.33}, "O": {"coordination": 3.0, "bond_A": 2.065, "bader_charge_e": -1.39}}, "mean_anion_shifts_from_fluorite_A": {"tetragonal_along_a": 0.331, "polar_along_c": -0.086, "antipolar_along_c": -0.088}}, "gap_eV": {"r²SCAN+rVV10": 3.29, "HSE06": 4.61}}}, "with the layers changing roles": {"motion": "The spacer layers turn polar as the polar ones turn into spacers. Halfway is the Pbcn structure, or the tetragonal one where the antipolar shift vanishes.", "barrier_meV_per_formula_unit": {"r²SCAN+rVV10": 40.4, "PBEsol": 38.6, "LDA": 37.4, "HSE06": 38.6}, "polarisation_uC_per_cm2": {"r²SCAN+rVV10": 41.7, "r²SCAN": 38.9, "PBEsol": 42.6, "LDA": 46.1}, "steepest_slope_as_a_field_there_and_back_MV_per_cm": {"r²SCAN+rVV10": [8.6, 13.8], "LDA": [8.5, 12.2]}, "reversed_state's_energy_meV_per_formula_unit": {"r²SCAN+rVV10": 9.7, "r²SCAN": 12.9, "PBEsol": 8.8, "LDA": 7.3}, "no_field": "In r²SCAN and PBEsol the band takes another way, or is too irregular for one.", "antipolar_shift_near_halfway_A": {"r²SCAN+rVV10": 0.08, "r²SCAN": 0.02, "PBEsol": 0.06, "LDA": 0.04}, "r²SCAN+rVV10": {"anions'_mean_travel_against_the_cations_A": 0.446, "effective_charge_of_an_anion_over_that_travel_e": -1.96, "images": {"charge_switched_uC_per_cm2": [0.0, 4.0, 9.5, 15.8, 22.9, 40.0, 56.5, 56.3, 58.6, 60.6, 69.2, 75.7, 79.5, 81.4, 83.5], "energy_meV_per_formula_unit": [0.0, 3.9, 13.3, 22.8, 28.8, 32.8, 40.2, 40.2, 40.6, 40.6, 35.9, 26.8, 17.7, 11.9, 9.7], "largest_force_left_eV_per_A": 0.07}}, "top": {"r²SCAN+rVV10": {"a_b_c_A": [5.198, 4.984, 5.006], "volume_per_cation_site_A3": 32.43, "by_element": {"Al": {"coordination": 4.8, "bond_A": 1.879, "bader_charge_e": 2.59}, "Hf": {"coordination": 6.2, "bond_A": 2.109, "bader_charge_e": 2.73}, "Ti": {"coordination": 5.3, "bond_A": 1.949, "bader_charge_e": 2.36}, "O": {"coordination": 3.0, "bond_A": 2.059, "bader_charge_e": -1.39}}, "mean_anion_shifts_from_fluorite_A": {"tetragonal_along_a": 0.335, "polar_along_c": -0.117, "antipolar_along_c": 0.181}}, "gap_eV": {"r²SCAN+rVV10": 3.36, "HSE06": 4.67}}}, "across the cation planes": {"motion": "The threefold oxygens go on through a plane of cations, by the Pbcm structure. That moves charge the opposite way to the other two routes.", "barrier_meV_per_formula_unit": {"r²SCAN+rVV10": 168.0, "r²SCAN": 183.3, "PBEsol": 162.8, "LDA": 156.4, "HSE06": 196.1}, "polarisation_uC_per_cm2": {"r²SCAN+rVV10": 84.2, "r²SCAN": 89.0, "PBEsol": 83.4, "LDA": 81.3}, "steepest_slope_as_a_field_there_and_back_MV_per_cm": {"r²SCAN+rVV10": [15.7, 14.2], "r²SCAN": [16.6, 14.3], "PBEsol": [15.4, 14.1], "LDA": [15.0, 13.7]}, "reversed_state's_energy_meV_per_formula_unit": {"r²SCAN+rVV10": 38.1, "r²SCAN": 32.9, "PBEsol": 34.1, "LDA": 38.1}, "r²SCAN+rVV10": {"anions'_mean_travel_against_the_cations_A": 0.863, "effective_charge_of_an_anion_over_that_travel_e": -2.04, "images": {"charge_switched_uC_per_cm2": [0.0, 8.5, 17.1, 25.9, 39.1, 54.7, 72.2, 90.7, 109.2, 124.6, 138.8, 151.8, 160.3, 168.3], "energy_meV_per_formula_unit": [0.0, 7.4, 25.3, 42.9, 82.8, 126.8, 157.8, 168.1, 158.9, 135.0, 98.8, 66.0, 47.0, 38.1], "largest_force_left_eV_per_A": 0.04}}, "top": {"r²SCAN+rVV10": {"a_b_c_A": [5.194, 4.909, 4.955], "volume_per_cation_site_A3": 31.59, "by_element": {"Al": {"coordination": 4.7, "bond_A": 1.877, "bader_charge_e": 2.58}, "Hf": {"coordination": 6.3, "bond_A": 2.115, "bader_charge_e": 2.71}, "Ti": {"coordination": 5.1, "bond_A": 1.957, "bader_charge_e": 2.33}, "O": {"coordination": 3.0, "bond_A": 2.057, "bader_charge_e": -1.38}}, "mean_anion_shifts_from_fluorite_A": {"tetragonal_along_a": 0.359, "polar_along_c": 0.659, "antipolar_along_c": 0.616}}, "gap_eV": {"r²SCAN+rVV10": 3.22, "HSE06": 4.5}}}}, "easiest_uniform_route": {"r²SCAN+rVV10": "by the tetragonal structure", "PBEsol": "by the tetragonal structure", "LDA": "by the tetragonal structure", "HSE06": "by the tetragonal structure"}, "lowest_free_path_found": {"search": "PET-MAD relaxed 14 paths, towards 3 reversed states. The one that was kept, by its r²SCAN+rVV10 top, began as the route by the tetragonal structure, taken as a moving front. It has 2 high summits in PET-MAD, of which r²SCAN+rVV10 refined 1.", "barrier_meV_per_formula_unit": {"r²SCAN+rVV10": 7.2, "HSE06": 12.2}, "PET-MAD": {"deepest_well_on_the_way_under_both_polar_states_meV_per_formula_unit": 21}, "r²SCAN+rVV10": {"barrier_eV_per_cell": 0.23, "barrier_over_the_lowest_uniform_one": 0.32, "rows_of_oxygen_at_the_top": {"under a fifth of the way": 0, "on their way": 4, "over four fifths of the way": 4}}, "top": {"r²SCAN+rVV10": {"a_b_c_A": [5.133, 4.991, 5.002], "volume_per_cation_site_A3": 32.04, "by_element": {"Al": {"coordination": 4.7, "bond_A": 1.859, "bader_charge_e": 2.59}, "Hf": {"coordination": 6.5, "bond_A": 2.124, "bader_charge_e": 2.73}, "Ti": {"coordination": 4.6, "bond_A": 1.916, "bader_charge_e": 2.32}, "O": {"coordination": 3.0, "bond_A": 2.061, "bader_charge_e": -1.39}}, "mean_anion_shifts_from_fluorite_A": {"tetragonal_along_a": 0.332, "polar_along_c": -0.059, "antipolar_along_c": -0.067}}, "gap_eV": {"r²SCAN+rVV10": 3.58, "HSE06": 4.84}}}, "changes": {"from": "HfO2, stress-free", "the barrier to uniform reversal by the tetragonal structure, in meV per formula unit": {"r²SCAN+rVV10": -63.2, "PBEsol": -57.6, "LDA": -65.6, "HSE06": -53.1, "methods_agree_on_the_sign": "yes among these, but there is no value in r²SCAN"}, "the barrier to uniform reversal with the layers changing roles, in meV per formula unit": "Not compared, as the two cases' bands pass by different structures halfway.", "the barrier to uniform reversal across the cation planes, in meV per formula unit": {"r²SCAN+rVV10": 0.3, "r²SCAN": 1.3, "PBEsol": -7.7, "LDA": -9.8, "HSE06": -4.0, "methods_agree_on_the_sign": "too close to tell"}, "the barrier on the lowest free path found, in meV per formula unit": {"r²SCAN+rVV10": -53.7, "methods_agree_on_the_sign": "yes among these, but there is no value in r²SCAN, PBEsol and LDA", "note": "The two paths lead to different reversed states, by different routes, which the methods can rank differently."}, "the polarisation that reverses by the tetragonal structure, in μC/cm²": {"r²SCAN+rVV10": -21.7, "PBEsol": -21.1, "LDA": -20.5, "methods_agree_on_the_sign": "yes among these, but there is no value in r²SCAN"}, "the polarisation that reverses across the cation planes, in μC/cm²": {"r²SCAN+rVV10": 16.0, "r²SCAN": 19.7, "PBEsol": 15.7, "LDA": 13.9, "methods_agree_on_the_sign": "yes"}}, "r²SCAN+rVV10_structure_at_the_top_by_the_tetragonal_structure": {"cell_A": [[10.279, 0.0, 0.0], [0.0, 9.983, 0.0], [0.0, 0.0, 9.997]], "fractional_positions": {"Al": "0.9918 0.9945 0.0068; 0.4775 0.4970 0.5407; 0.4857 0.7450 0.7643; 0.7952 0.5007 0.2457", "Hf": "0.9813 0.0054 0.5220; 0.0091 0.2423 0.2518; 0.0096 0.2361 0.7778; 0.9955 0.5019 0.0121; 0.9692 0.5072 0.5178; 0.0076 0.7576 0.2486; 0.0024 0.7484 0.7734; 0.2655 0.0072 0.2712; 0.2574 0.0013 0.7787; 0.2613 0.2544 0.0278; 0.2275 0.2398 0.5247; 0.2552 0.5072 0.7684; 0.2534 0.7568 0.0181; 0.2332 0.7374 0.5127; 0.5046 0.9974 0.0139; 0.4857 0.9942 0.5257; 0.4941 0.2569 0.7609; 0.4926 0.5100 0.0224; 0.5134 0.7200 0.2938; 0.7612 0.9890 0.2623; 0.7502 0.0183 0.7712; 0.7422 0.2417 0.0302; 0.7415 0.2489 0.5009; 0.7469 0.5025 0.7812; 0.7271 0.7447 0.0261; 0.7407 0.7494 0.5145", "Ti": "0.2393 0.5073 0.2621; 0.5150 0.2377 0.2848", "O": "0.1661 0.1401 0.1627; 0.1017 0.1168 0.3989; 0.1299 0.1054 0.6541; 0.1040 0.1019 0.9118; 0.1066 0.3740 0.1198; 0.1818 0.3620 0.3621; 0.0682 0.3492 0.6065; 0.1633 0.3477 0.8623; 0.1503 0.6241 0.1371; 0.0884 0.6107 0.3802; 0.1320 0.6033 0.6332; 0.1064 0.6071 0.8822; 0.0878 0.8719 0.0985; 0.1665 0.8509 0.3530; 0.0684 0.8418 0.6021; 0.1698 0.8391 0.8497; 0.4164 0.1484 0.1475; 0.3594 0.1355 0.4001; 0.3819 0.1329 0.6484; 0.3585 0.1244 0.9004; 0.3574 0.4030 0.1480; 0.5453 0.3547 0.4339; 0.3386 0.3891 0.6106; 0.4019 0.3770 0.8936; 0.3975 0.6531 0.1444; 0.3483 0.5897 0.3931; 0.3902 0.6383 0.6513; 0.3561 0.6181 0.9040; 0.3358 0.9154 0.1056; 0.4115 0.8745 0.3726; 0.3191 0.8984 0.6057; 0.4153 0.8750 0.8634; 0.6582 0.0886 0.1258; 0.6101 0.1088 0.3813; 0.6300 0.1353 0.6354; 0.6023 0.1475 0.8893; 0.6249 0.3374 0.1871; 0.5741 0.4304 0.6864; 0.6583 0.4048 0.9371; 0.6500 0.5938 0.1620; 0.5841 0.6260 0.4684; 0.6004 0.6461 0.8667; 0.5802 0.8427 0.1352; 0.6565 0.8574 0.3736; 0.5783 0.8456 0.6422; 0.6686 0.9018 0.9093; 0.9138 0.1118 0.1248; 0.8535 0.1312 0.3757; 0.8827 0.1520 0.6284; 0.8492 0.1572 0.8784; 0.8626 0.3725 0.1247; 0.8884 0.3795 0.3682; 0.8052 0.4053 0.6077; 0.9099 0.4028 0.8527; 0.8993 0.6142 0.1488; 0.8293 0.6173 0.3887; 0.8663 0.6416 0.6488; 0.8558 0.6460 0.9010; 0.8478 0.8642 0.1253; 0.9087 0.8792 0.3744; 0.8179 0.9109 0.6119; 0.9217 0.9138 0.8569"}}, "notes_on_the_results": {"doubts": ["The cell that is listed as the polar phase is strongly distorted, and lies 25% of the way to the tetragonal phase. The other energies count from it.", "In r²SCAN, the reversed state of the route by the tetragonal structure distorted past our own limits for counting it as that phase, or changed its variant. It ended 0.38 Å rms from the pure polar phase, with 8 atoms over 0.7 Å from its sites, and 43% of the way to the tetragonal phase.", "On the route by the tetragonal structure, in r²SCAN+rVV10, PBEsol and LDA, an atom ends on another site than its own, as when it fills a vacancy. That hop is part of the route's energies and of the charge that it moves.", "In r²SCAN the band with the layers changing roles settled on another way than in r²SCAN+rVV10, so its top (43.3 meV per formula unit) isn't counted as this route's barrier.", "In PBEsol the band with the layers changing roles turns sharply at its highest image, which thus wasn't climbing when the band ended. So that barrier is only that image's height, and may be no saddle's.", "In r²SCAN, PBEsol and LDA no saddle was found near the free path's top, so it has no value there.", "In PET-MAD the free path passes through a structure 21 meV per formula unit below both polar states. The barrier that is given counts from the start, and the climb out of that structure is larger."]}, "run_times": ["tighter r²SCAN+rVV10 relaxations of the phases in our DFT code, 15 runs (94 atoms): 59 to 260 s each on 8 vCPUs (AMD EPYC, Intel Xeon).", "one route's r²SCAN+rVV10 relaxations and elastic bands in our DFT code, with starts and steps from PET-MAD, 4 runs (94 atoms): 674 to 3,519 s each on 8 vCPUs (AMD EPYC, Intel Xeon).", "a search for paths with PET-MAD, and its r²SCAN+rVV10 saddles in our DFT code, 2 runs (94 atoms): 913 to 2,071 s each on 16 vCPUs (Intel Xeon).", "r²SCAN+rVV10 single points in our DFT code, with a search for lower electronic states and Bader charges (94 atoms): 1,551 s on 8 vCPUs (AMD EPYC).", "the phases, bands and saddle relaxed again in r²SCAN, in our DFT code, with steps from PET-MAD (94 atoms): 3,280 s on 8 vCPUs (AMD EPYC).", "tighter r²SCAN relaxations of the phases in our DFT code (94 atoms): 794 s on 8 vCPUs (Intel Xeon).", "r²SCAN single points in our DFT code, with a search for lower electronic states (94 atoms): 609 s on 8 vCPUs (AMD EPYC).", "the phases, bands and saddle relaxed again in PBEsol, in our DFT code, with steps from PET-MAD (94 atoms): 2,758 s on 8 vCPUs (Intel Xeon).", "tighter PBEsol relaxations of the phases in our DFT code (94 atoms): 191 s on 8 vCPUs (AMD EPYC).", "PBEsol single points in our DFT code, with a search for lower electronic states (94 atoms): 346 s on 8 vCPUs (Intel Xeon).", "the phases, bands and saddle relaxed again in LDA, in our DFT code, with steps from PET-MAD (94 atoms): 5,761 s on 8 vCPUs (Intel Xeon).", "tighter LDA relaxations of the phases in our DFT code (94 atoms): 245 s on 8 vCPUs (AMD EPYC).", "LDA single points in our DFT code, with a search for lower electronic states (94 atoms): 176 s on 8 vCPUs (Intel Xeon).", "HSE06 single points in our DFT code, with a search for lower electronic states (94 atoms): 5,243 s on 16 vCPUs (Intel Xeon).", "r²SCAN+rVV10 single points in our DFT code, with a search for lower electronic states and Berry phases (94 atoms): 2,735 s on 8 vCPUs (AMD EPYC).", "r²SCAN single points in our DFT code, with a search for lower electronic states and Berry phases (94 atoms): 7,050 s on 8 vCPUs (Intel Xeon).", "PBEsol single points in our DFT code, with a search for lower electronic states and Berry phases (94 atoms): 1,722 s on 8 vCPUs (Intel Xeon).", "LDA single points in our DFT code, with a search for lower electronic states and Berry phases (94 atoms): 1,514 s on 8 vCPUs (Intel Xeon).", "r²SCAN+rVV10 single points in our DFT code, with a search for lower electronic states, 2 runs (94 atoms): 347 to 442 s each on 8 vCPUs (AMD EPYC, Intel Xeon)."]}